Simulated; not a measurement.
{"series": "on several surfaces: first SnCl₄ binds at X–H and loses Cl as HCl; and in this step H₂O replaces the grafted group's Cl with OH, releasing HCl", "what_changes": "the surface", "about": "These values are gathered from the members' own records, and the series may have further members that aren't given here. A pair of members is compared in the methods that have both. The methods disagree on it if two put it in opposite orders, each by more than any stated margin, and it's otherwise too close to tell if one is within that margin. Signs are counted likewise. A percentage is null where the mean size is within the margin. Agreement between methods doesn't show that they're right.", "quantities": [{"quantity": "the largest rise on the whole way from the reactants to the products, any desorption included, in eV", "methods_and_checks": [{"for": ["amorphous InGaZnO₄ with 6.9 OH per nm²"], "about": "Plane-wave PAW DFT on slabs in VASP 6.6.1, with no zero-point terms. A learned potential proposed the structures, r²SCAN+rVV10 converged them, and any other method is a single point on those. This sort of step missed our check against measurements. Against 4 measured apparent activation energies, of silanes with silica's OH and of water with Al–CH₃, with zero-point terms added, r²SCAN+rVV10 was off by 0.27 eV on average (31% of their mean size), and too low in 2. On the same structures the error was 0.26 eV (30%) in HSE06-D3(BJ), 0.28 eV (33%) in rev-vdW-DF2, 0.48 eV (56%) in RPBE. Of 5 differences over 0.3 eV between those cases, r²SCAN+rVV10 had the right sign in 3, and was off by 0.45 eV (55%) on average. One reference was measured in supercritical CO₂, and one is our slope through two measured rates. No barrier of a metal precursor, or on a nitride, was checked. As a rough test of energies, one molecule's ligand exchanges in r²SCAN+rVV10 released this share of a whole cycle's measured heat, which includes the film's condensation: 72% for Al₂O₃. These checks, and any counts of repeated searches, are from calculations in our DFT code, another code. On our DFT code's structures for 81 cases, VASP's barriers and energies differed from that code's by a mean 0.016 eV in r²SCAN+rVV10 (1.4% of their mean size), by 0.009 eV or less in HSE06-D3(BJ) and RPBE (under 1%), and by 0.031 eV in rev-vdW-DF2 (3%). In the 38 quickest of 64 cases that were repeated whole, r²SCAN+rVV10's values differed by a median 0.013 eV (1%). But three of those searches ended with another path or site, and had values up to fourfold, or 1.5 eV, apart. RPBE has no dispersion term, so can put a state that dispersion binds, as it does a large adsorbed molecule, far too high. The methods' agreement is therefore also counted without it."}, {"for": ["α-cristobalite SiO₂(101) with 4.9 single silanols per nm²"], "about": "Plane-wave PAW DFT on slabs in VASP 6.6.1, with no zero-point terms. A learned potential proposed the structures, r²SCAN+rVV10 converged them, and any other method is a single point on those. This sort of step missed our check against measurements. Against 4 measured apparent activation energies, of silanes with silica's OH and of water with Al–CH₃, with zero-point terms added, r²SCAN+rVV10 was off by 0.27 eV on average (31% of their mean size), and too low in 2. On the same structures the error was 0.26 eV (30%) in HSE06-D3(BJ), 0.28 eV (33%) in rev-vdW-DF2, 0.48 eV (56%) in RPBE. Of 5 differences over 0.3 eV between those cases, r²SCAN+rVV10 had the right sign in 3, and was off by 0.45 eV (55%) on average. One reference was measured in supercritical CO₂, and one is our slope through two measured rates. No barrier of a metal precursor, or on a nitride, was checked. As a rough test of energies, one molecule's ligand exchanges in r²SCAN+rVV10 released this share of a whole cycle's measured heat, which includes the film's condensation: 72% for Al₂O₃. These checks, and any counts of repeated searches, are from calculations in our DFT code, another code. On our DFT code's structures for 81 cases, VASP's barriers and energies differed from that code's by a mean 0.016 eV in r²SCAN+rVV10 (1.4% of their mean size), by 0.009 eV or less in HSE06-D3(BJ) and RPBE (under 1%), and by 0.031 eV in rev-vdW-DF2 (3%). In the 38 quickest of 64 cases that were repeated whole, r²SCAN+rVV10's values differed by a median 0.013 eV (1%). But three of those searches ended with another path or site, and had values up to fourfold, or 1.5 eV, apart. RPBE has no dispersion term, so can put a state that dispersion binds, as it does a large adsorbed molecule, far too high. The methods' agreement is therefore also counted without it. A value “on a cluster” is a hybrid's on the slab, corrected to the named method on a cluster that is cut from it, and so isn't independent of that hybrid's."}], "members": [{"member": "amorphous InGaZnO₄ with 6.9 OH per nm²", "note": "No saddle was found. Its own record lists a doubt. Its path starts with a bond already parted, so its barrier may be only a later part's. It lies at whichever site of one amorphous patch its own search chose, so a difference from another member can be that of their sites.", "r²SCAN+rVV10": 1.29, "HSE06-D3(BJ)": 1.38, "rev-vdW-DF2": 1.26, "RPBE": 0.88}, {"member": "α-cristobalite SiO₂(101) with 4.9 single silanols per nm²", "r²SCAN+rVV10": 1.47, "CCSD(T) on a cluster": 1.31, "HSE06-D3(BJ)": 1.4, "rev-vdW-DF2": 1.3, "RPBE": 0.9, "ωB97M-V on a cluster": 1.42}], "agreement": {"margin": 0.03, "all methods but RPBE and CCSD(T) on a cluster and ωB97M-V on a cluster": {"on_each_member's_sign": {"agree": 2, "disagree": 0}, "on_each_pair's_order": {"agree": 0, "disagree": 0, "too_close_to_tell": 1}}, "all methods": {"on_each_member's_sign": {"agree": 2, "disagree": 0}, "on_each_pair's_order": {"agree": 0, "disagree": 0, "too_close_to_tell": 1}}, "HSE06-D3(BJ) against r²SCAN+rVV10": {"on_each_member's_sign": {"agree": 2, "disagree": 0}, "on_each_pair's_order": {"agree": 0, "disagree": 0, "too_close_to_tell": 1}, "mean_difference": 0.01, "mean_absolute_difference_as_percent_of_the_mean_size": 5.8, "mean_absolute_difference_in_changes_between_members_as_percent_of_their_mean_size": 88.9}, "rev-vdW-DF2 against r²SCAN+rVV10": {"on_each_member's_sign": {"agree": 2, "disagree": 0}, "on_each_pair's_order": {"agree": 1, "disagree": 0}, "mean_difference": -0.1, "mean_absolute_difference_as_percent_of_the_mean_size": 7.2, "mean_absolute_difference_in_changes_between_members_as_percent_of_their_mean_size": 77.8}, "RPBE against r²SCAN+rVV10": {"on_each_member's_sign": {"agree": 2, "disagree": 0}, "on_each_pair's_order": {"agree": 0, "disagree": 0, "too_close_to_tell": 1}, "mean_difference": -0.49, "mean_absolute_difference_as_percent_of_the_mean_size": 35.5, "mean_absolute_difference_in_changes_between_members_as_percent_of_their_mean_size": 88.9}}}, {"quantity": "the adsorption energy, in eV", "methods_and_checks": [{"for": ["amorphous InGaZnO₄ with 6.9 OH per nm²"], "about": "Plane-wave PAW DFT on slabs in VASP 6.6.1, with no zero-point terms. A learned potential proposed the structures, r²SCAN+rVV10 converged them, and any other method is a single point on those. This sort of step missed our check against measurements. Against 4 measured apparent activation energies, of silanes with silica's OH and of water with Al–CH₃, with zero-point terms added, r²SCAN+rVV10 was off by 0.27 eV on average (31% of their mean size), and too low in 2. On the same structures the error was 0.26 eV (30%) in HSE06-D3(BJ), 0.28 eV (33%) in rev-vdW-DF2, 0.48 eV (56%) in RPBE. Of 5 differences over 0.3 eV between those cases, r²SCAN+rVV10 had the right sign in 3, and was off by 0.45 eV (55%) on average. One reference was measured in supercritical CO₂, and one is our slope through two measured rates. No barrier of a metal precursor, or on a nitride, was checked. As a rough test of energies, one molecule's ligand exchanges in r²SCAN+rVV10 released this share of a whole cycle's measured heat, which includes the film's condensation: 72% for Al₂O₃. These checks, and any counts of repeated searches, are from calculations in our DFT code, another code. On our DFT code's structures for 81 cases, VASP's barriers and energies differed from that code's by a mean 0.016 eV in r²SCAN+rVV10 (1.4% of their mean size), by 0.009 eV or less in HSE06-D3(BJ) and RPBE (under 1%), and by 0.031 eV in rev-vdW-DF2 (3%). In the 38 quickest of 64 cases that were repeated whole, r²SCAN+rVV10's values differed by a median 0.013 eV (1%). But three of those searches ended with another path or site, and had values up to fourfold, or 1.5 eV, apart. RPBE has no dispersion term, so can put a state that dispersion binds, as it does a large adsorbed molecule, far too high. The methods' agreement is therefore also counted without it."}, {"for": ["α-cristobalite SiO₂(101) with 4.9 single silanols per nm²"], "about": "Plane-wave PAW DFT on slabs in VASP 6.6.1, with no zero-point terms. A learned potential proposed the structures, r²SCAN+rVV10 converged them, and any other method is a single point on those. This sort of step missed our check against measurements. Against 4 measured apparent activation energies, of silanes with silica's OH and of water with Al–CH₃, with zero-point terms added, r²SCAN+rVV10 was off by 0.27 eV on average (31% of their mean size), and too low in 2. On the same structures the error was 0.26 eV (30%) in HSE06-D3(BJ), 0.28 eV (33%) in rev-vdW-DF2, 0.48 eV (56%) in RPBE. Of 5 differences over 0.3 eV between those cases, r²SCAN+rVV10 had the right sign in 3, and was off by 0.45 eV (55%) on average. One reference was measured in supercritical CO₂, and one is our slope through two measured rates. No barrier of a metal precursor, or on a nitride, was checked. As a rough test of energies, one molecule's ligand exchanges in r²SCAN+rVV10 released this share of a whole cycle's measured heat, which includes the film's condensation: 72% for Al₂O₃. These checks, and any counts of repeated searches, are from calculations in our DFT code, another code. On our DFT code's structures for 81 cases, VASP's barriers and energies differed from that code's by a mean 0.016 eV in r²SCAN+rVV10 (1.4% of their mean size), by 0.009 eV or less in HSE06-D3(BJ) and RPBE (under 1%), and by 0.031 eV in rev-vdW-DF2 (3%). In the 38 quickest of 64 cases that were repeated whole, r²SCAN+rVV10's values differed by a median 0.013 eV (1%). But three of those searches ended with another path or site, and had values up to fourfold, or 1.5 eV, apart. RPBE has no dispersion term, so can put a state that dispersion binds, as it does a large adsorbed molecule, far too high. The methods' agreement is therefore also counted without it. A value “on a cluster” is a hybrid's on the slab, corrected to the named method on a cluster that is cut from it, and so isn't independent of that hybrid's."}], "members": [{"member": "amorphous InGaZnO₄ with 6.9 OH per nm²", "note": "Its own record lists a doubt. Its path starts with a bond already parted, so its barrier may be only a later part's. It lies at whichever site of one amorphous patch its own search chose, so a difference from another member can be that of their sites.", "r²SCAN+rVV10": -0.93, "HSE06-D3(BJ)": -0.93, "rev-vdW-DF2": -0.88, "RPBE": -0.58}, {"member": "α-cristobalite SiO₂(101) with 4.9 single silanols per nm²", "r²SCAN+rVV10": -1.09, "CCSD(T) on a cluster": -1.0, "HSE06-D3(BJ)": -1.03, "rev-vdW-DF2": -0.97, "RPBE": -0.65, "ωB97M-V on a cluster": -1.02}], "agreement": {"margin": 0.03, "all methods but RPBE and CCSD(T) on a cluster and ωB97M-V on a cluster": {"on_each_member's_sign": {"agree": 2, "disagree": 0}, "on_each_pair's_order": {"agree": 1, "disagree": 0}}, "all methods": {"on_each_member's_sign": {"agree": 2, "disagree": 0}, "on_each_pair's_order": {"agree": 1, "disagree": 0}}, "HSE06-D3(BJ) against r²SCAN+rVV10": {"on_each_member's_sign": {"agree": 2, "disagree": 0}, "on_each_pair's_order": {"agree": 1, "disagree": 0}, "mean_difference": 0.03, "mean_absolute_difference_as_percent_of_the_mean_size": 3.0, "mean_absolute_difference_in_changes_between_members_as_percent_of_their_mean_size": 37.5}, "rev-vdW-DF2 against r²SCAN+rVV10": {"on_each_member's_sign": {"agree": 2, "disagree": 0}, "on_each_pair's_order": {"agree": 1, "disagree": 0}, "mean_difference": 0.085, "mean_absolute_difference_as_percent_of_the_mean_size": 8.4, "mean_absolute_difference_in_changes_between_members_as_percent_of_their_mean_size": 43.8}, "RPBE against r²SCAN+rVV10": {"on_each_member's_sign": {"agree": 2, "disagree": 0}, "on_each_pair's_order": {"agree": 1, "disagree": 0}, "mean_difference": 0.395, "mean_absolute_difference_as_percent_of_the_mean_size": 39.1, "mean_absolute_difference_in_changes_between_members_as_percent_of_their_mean_size": 56.2}}}, {"quantity": "the reaction energy, in eV", "methods_and_checks": [{"for": ["amorphous InGaZnO₄ with 6.9 OH per nm²"], "about": "Plane-wave PAW DFT on slabs in VASP 6.6.1, with no zero-point terms. A learned potential proposed the structures, r²SCAN+rVV10 converged them, and any other method is a single point on those. This sort of step missed our check against measurements. Against 4 measured apparent activation energies, of silanes with silica's OH and of water with Al–CH₃, with zero-point terms added, r²SCAN+rVV10 was off by 0.27 eV on average (31% of their mean size), and too low in 2. On the same structures the error was 0.26 eV (30%) in HSE06-D3(BJ), 0.28 eV (33%) in rev-vdW-DF2, 0.48 eV (56%) in RPBE. Of 5 differences over 0.3 eV between those cases, r²SCAN+rVV10 had the right sign in 3, and was off by 0.45 eV (55%) on average. One reference was measured in supercritical CO₂, and one is our slope through two measured rates. No barrier of a metal precursor, or on a nitride, was checked. As a rough test of energies, one molecule's ligand exchanges in r²SCAN+rVV10 released this share of a whole cycle's measured heat, which includes the film's condensation: 72% for Al₂O₃. These checks, and any counts of repeated searches, are from calculations in our DFT code, another code. On our DFT code's structures for 81 cases, VASP's barriers and energies differed from that code's by a mean 0.016 eV in r²SCAN+rVV10 (1.4% of their mean size), by 0.009 eV or less in HSE06-D3(BJ) and RPBE (under 1%), and by 0.031 eV in rev-vdW-DF2 (3%). In the 38 quickest of 64 cases that were repeated whole, r²SCAN+rVV10's values differed by a median 0.013 eV (1%). But three of those searches ended with another path or site, and had values up to fourfold, or 1.5 eV, apart. RPBE has no dispersion term, so can put a state that dispersion binds, as it does a large adsorbed molecule, far too high. The methods' agreement is therefore also counted without it."}, {"for": ["α-cristobalite SiO₂(101) with 4.9 single silanols per nm²"], "about": "Plane-wave PAW DFT on slabs in VASP 6.6.1, with no zero-point terms. A learned potential proposed the structures, r²SCAN+rVV10 converged them, and any other method is a single point on those. This sort of step missed our check against measurements. Against 4 measured apparent activation energies, of silanes with silica's OH and of water with Al–CH₃, with zero-point terms added, r²SCAN+rVV10 was off by 0.27 eV on average (31% of their mean size), and too low in 2. On the same structures the error was 0.26 eV (30%) in HSE06-D3(BJ), 0.28 eV (33%) in rev-vdW-DF2, 0.48 eV (56%) in RPBE. Of 5 differences over 0.3 eV between those cases, r²SCAN+rVV10 had the right sign in 3, and was off by 0.45 eV (55%) on average. One reference was measured in supercritical CO₂, and one is our slope through two measured rates. No barrier of a metal precursor, or on a nitride, was checked. As a rough test of energies, one molecule's ligand exchanges in r²SCAN+rVV10 released this share of a whole cycle's measured heat, which includes the film's condensation: 72% for Al₂O₃. These checks, and any counts of repeated searches, are from calculations in our DFT code, another code. On our DFT code's structures for 81 cases, VASP's barriers and energies differed from that code's by a mean 0.016 eV in r²SCAN+rVV10 (1.4% of their mean size), by 0.009 eV or less in HSE06-D3(BJ) and RPBE (under 1%), and by 0.031 eV in rev-vdW-DF2 (3%). In the 38 quickest of 64 cases that were repeated whole, r²SCAN+rVV10's values differed by a median 0.013 eV (1%). But three of those searches ended with another path or site, and had values up to fourfold, or 1.5 eV, apart. RPBE has no dispersion term, so can put a state that dispersion binds, as it does a large adsorbed molecule, far too high. The methods' agreement is therefore also counted without it. A value “on a cluster” is a hybrid's on the slab, corrected to the named method on a cluster that is cut from it, and so isn't independent of that hybrid's."}], "members": [{"member": "amorphous InGaZnO₄ with 6.9 OH per nm²", "note": "Its own record lists a doubt. Its path starts with a bond already parted, so its barrier may be only a later part's. It lies at whichever site of one amorphous patch its own search chose, so a difference from another member can be that of their sites.", "r²SCAN+rVV10": 0.35, "HSE06-D3(BJ)": 0.45, "rev-vdW-DF2": 0.38, "RPBE": 0.31}, {"member": "α-cristobalite SiO₂(101) with 4.9 single silanols per nm²", "r²SCAN+rVV10": 0.38, "CCSD(T) on a cluster": 0.31, "HSE06-D3(BJ)": 0.36, "rev-vdW-DF2": 0.33, "RPBE": 0.18, "ωB97M-V on a cluster": 0.41}], "agreement": {"margin": 0.03, "all methods but RPBE and CCSD(T) on a cluster and ωB97M-V on a cluster": {"on_each_member's_sign": {"agree": 2, "disagree": 0}, "on_each_pair's_order": {"agree": 0, "disagree": 0, "too_close_to_tell": 1}}, "all methods": {"on_each_member's_sign": {"agree": 2, "disagree": 0}, "on_each_pair's_order": {"agree": 0, "disagree": 0, "too_close_to_tell": 1}}, "HSE06-D3(BJ) against r²SCAN+rVV10": {"on_each_member's_sign": {"agree": 2, "disagree": 0}, "on_each_pair's_order": {"agree": 0, "disagree": 0, "too_close_to_tell": 1}, "mean_difference": 0.04, "mean_absolute_difference_as_percent_of_the_mean_size": 16.4, "mean_absolute_difference_in_changes_between_members_as_percent_of_their_mean_size": 400.0}, "rev-vdW-DF2 against r²SCAN+rVV10": {"on_each_member's_sign": {"agree": 2, "disagree": 0}, "on_each_pair's_order": {"agree": 0, "disagree": 0, "too_close_to_tell": 1}, "mean_difference": -0.01, "mean_absolute_difference_as_percent_of_the_mean_size": 11.0, "mean_absolute_difference_in_changes_between_members_as_percent_of_their_mean_size": 266.7}, "RPBE against r²SCAN+rVV10": {"on_each_member's_sign": {"agree": 2, "disagree": 0}, "on_each_pair's_order": {"agree": 0, "disagree": 0, "too_close_to_tell": 1}, "mean_difference": -0.12, "mean_absolute_difference_as_percent_of_the_mean_size": 32.9, "mean_absolute_difference_in_changes_between_members_as_percent_of_their_mean_size": 533.3}}}]}